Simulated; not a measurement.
{"formula": "CH10BN3", "space_group": "I4_1/amd", "property": "Bader charges", "method": {"name": "r²SCAN+rVV10, with Bader's analysis of the density", "program": "our DFT code", "known_error": "In our tests on over 100 crystals, our DFT code's and VASP's mean charges of an element differed by 0.01 e in the median, and by about 0.3 e at most, in perchlorates, where our DFT code's match a calculation with all the electrons."}, "notes": ["Sites are numbered by element in the order of the structure's list, and are given only where an element's atoms differ by 0.05 e or more.", "A Bader charge is not an oxidation state: in a salt it's usually smaller, and in an alloy it also counts how the atoms share the space.", "Our own script averages the atoms' charges, and gives any maximum of the density on a bond between two like atoms of a non-metal or metalloid to those atoms.", "The remaining notes are on the crystal's structure and ground state.", "In a crystal of molecules, the gap in r²SCAN+rVV10 was typically 35 to 45% narrower than by G₀W₀ in our tests."], "values": {"mean_charges_e": {"C": 1.87, "H": 0.03, "B": 1.77, "N": -1.31}, "charges_of_unlike_sites_e": {"H1": 0.47, "H2": 0.48, "H3": -0.65, "H4": 0.48, "H5": -0.64}, "mean_basin_volumes_Å3": {"C": 4.0, "H": 6.4, "B": 3.9, "N": 16.3}}, "structure": {"origin_choice": 2, "cell": {"a": 6.504, "c": 23.873}, "sites": [["C", "8e", 0, 0.25, 0.0038], ["H", "16h", 0, 0.0603, 0.2597], ["H", "16h", 0, 0.0726, 0.6762], ["H", "16h", 0, 0.0986, 0.1363], ["H", "16h", 0, 0.1143, 0.8229], ["H", "16h", 0, 0.0946, 0.5542], ["B", "8e", 0, 0.25, 0.1669], ["N", "8e", 0, 0.25, 0.8018], ["N", "16h", 0, 0.0726, 0.7185]], "relaxed_in": "r²SCAN+rVV10", "starting_structure": "a measured one from the Crystallography Open Database"}, "ground_state": {"method": "r²SCAN+rVV10", "program": "our DFT code", "energy_above_hull_meV_per_atom": 251, "magnetic_order": "none"}, "notes_on_the_results": {"notes": ["The basins leave out 5% of the cell, where the density is under 0.001 electrons per bohr³.", "The remaining notes are on the crystal's structure and ground state.", "Its volume ends 8% smaller than in the measured structure from which it began. The calculation leaves out thermal and zero-point expansion."]}, "run_times": {"this_property": ["Our DFT code, r²SCAN+rVV10 single point with Bader charges (60 atoms, 72 k-points): 17 s on 16 vCPUs (AMD EPYC)."]}}